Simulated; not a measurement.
{"formula": "KCu5V3O13", "space_group": "P-1", "property": "magnetic ground state among collinear orders", "method": {"name": "r²SCAN", "program": "dft", "known_error": "On insulators without a U in our tests, it told rightly whether a magnet has a net moment or is an antiferromagnet in 124 of 135, missed measured ordered moments by 0.4 μB on average, and gave an order to 9 of 22 that really have none. Its competing phases and elements may have used any of our builds. Put on one zero, their energies agreed within 0.13 meV per atom in nine of ten, but about one magnetic run in fifty ended in another state."}, "notes": ["The moments are spins alone, and a site's is that within a sphere whose radius is about 0.4 of its atom's shortest bond.", "A label such as Cu1 counts that element's sites, in the structure's order."], "caution": "Some of these results are doubtful; see the notes after them.", "structure": {"cell": {"a": 6.052, "b": 8.212, "c": 10.689, "alpha": 97.85, "beta": 92.78, "gamma": 90.4}, "sites": [["K", "2i", 0.246, 0.0199, 0.4006], ["Cu", "2i", 0.0038, 0.6019, 0.7722], ["Cu", "2i", 0.221, 0.1089, 0.1027], ["Cu", "2i", 0.258, 0.307, 0.6449], ["Cu", "2i", 0.2773, 0.3549, 0.9395], ["Cu", "2i", 0.489, 0.3943, 0.2335], ["V", "2i", 0.2414, 0.6253, 0.4941], ["V", "2i", 0.2544, 0.6834, 0.1193], ["V", "2i", 0.26, 0.9715, 0.7874], ["O", "2i", 0.0048, 0.7299, 0.4681], ["O", "2i", 0.019, 0.6256, 0.1874], ["O", "2i", 0.0254, 0.8453, 0.7787], ["O", "2i", 0.2351, 0.3431, 0.1166], ["O", "2i", 0.2323, 0.8848, 0.1174], ["O", "2i", 0.2478, 0.5499, 0.656], ["O", "2i", 0.2522, 0.0769, 0.663], ["O", "2i", 0.2552, 0.464, 0.3812], ["O", "2i", 0.2796, 0.1148, 0.9238], ["O", "2i", 0.2691, 0.5913, 0.9658], ["O", "2i", 0.4555, 0.7484, 0.4805], ["O", "2i", 0.4836, 0.8453, 0.7767], ["O", "2i", 0.4914, 0.3647, 0.798]], "relaxed_in": "r²SCAN", "starting_structure": "a measured one from the Crystallography Open Database"}, "values": {"magnetic_order": "antiferromagnetic", "kind_of_order_is_decided_in_this_method": true, "net_moment_μB_per_formula_unit": 0.0, "site_moments_μB": {"Cu1": [0.64, -0.64], "Cu2": [0.64, -0.64], "Cu3": [0.66, -0.66], "Cu4": [0.61, -0.61], "Cu5": [0.64, -0.64], "O1": [0.08, -0.08], "O2": [0.04, -0.04], "O5": [0.03, -0.03], "O6": [0.06, -0.06], "O7": [0.03, -0.03], "O9": [0.08, -0.08], "O10": [0.07, -0.07], "O13": [0.05, -0.05]}, "list_of_orders": [{"order": "the ground state's order (spins opposed in none of the Cu2–Cu4 pairs at 2.88 Å, all of the Cu1–Cu2 pairs at 2.93 Å, all of the Cu3–Cu5 pairs at 2.97 Å, all of the Cu1–Cu4 pairs at 3.54 Å, all of the Cu2–Cu2 pairs at 3.81 Å and none of the Cu1–Cu3 pairs at 4.83 Å)", "energy_meV_per_magnetic_atom": -14.1}, {"order": "spins opposed in none of the Cu2–Cu4 pairs at 2.88 Å, all of the Cu1–Cu2 pairs at 2.93 Å, all of the Cu3–Cu5 pairs at 2.97 Å, all of the Cu1–Cu4 pairs at 3.54 Å, all of the Cu2–Cu2 pairs at 3.81 Å and all of the Cu1–Cu3 pairs at 4.83 Å", "energy_meV_per_magnetic_atom": -13.8}, {"order": "spins opposed in none of the Cu2–Cu4 pairs at 2.88 Å, all of the Cu1–Cu2 pairs at 2.93 Å, all of the Cu3–Cu5 pairs at 2.97 Å, all of the Cu1–Cu4 pairs at 3.54 Å, none of the Cu2–Cu2 pairs at 3.81 Å and none of the Cu1–Cu3 pairs at 4.83 Å", "energy_meV_per_magnetic_atom": -13.1}, {"order": "spins opposed in all of the Cu2–Cu4 pairs at 2.88 Å, none of the Cu1–Cu2 pairs at 2.93 Å, none of the Cu3–Cu5 pairs at 2.97 Å, all of the Cu1–Cu4 pairs at 3.54 Å, all of the Cu2–Cu2 pairs at 3.81 Å and none of the Cu1–Cu3 pairs at 4.83 Å", "energy_meV_per_magnetic_atom": -12.7}, {"order": "parallel spins", "energy_meV_per_magnetic_atom": 0}]}, "ground_state": {"method": "r²SCAN", "program": "dft", "energy_above_hull_meV_per_atom": 12}, "notes_on_the_results": {"notes": ["By their coarse meshes of k-points, the list's energies can be several meV off.", "Spins are parallel out to 2.87 Å, and opposed in all of the Cu1–Cu2 pairs at 2.94 Å and in none of the Cu1–Cu5 pairs at 2.98 Å.", "This is the lowest state found from 58 collinear starts. The list's distances and energies, per Cu, are from rougher runs with fewer k-points, on the structure relaxed from parallel spins. With the two compared states relaxed and with the full k-points, this state lies 15.9 meV per Cu below parallel spins. The list leaves out further states, from −12.9 up.", "Without a U, the gap in r²SCAN of a compound with moments on an open d shell can be several times too narrow."]}}